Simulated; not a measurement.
{"formula": "URhGe", "space_group": "Pnma", "property": "orbital make-up of the electronic states", "method": {"name": "r²SCAN, with Löwdin's projections of the states", "program": "our DFT code", "known_error": "In our tests on 61 crystals, our DFT code and VASP agreed within 0.05 eV on a centre and 1 point on a share nine times in ten, but another choice of orbitals often changes a share by 10 to 60% of itself, and typically moves a centre by 0.1 eV, or by 0.3 for an early metal's d and 0.7 for a metal's p."}, "notes": ["Our DFT code projects the states on free atoms' orbitals, made orthogonal by Löwdin's method, and our own script averages over energy, so counts and shares are approximate.", "A shell's centre is the mean energy of the middle 80% of its filled states, over all its element's atoms, and its marks are the means around their 10% and 90% points. Its count includes its share of the bonds, so a formally empty shell has one too.", "Energies are from the Fermi level, and states are counted down to −12 eV, or −17 for U 6d, Ge 4s and Ge 4p. A shell may have gaps between its marks, so its centre is a mean and needn't be a level. Weight in a distant band can pull a mark far out, and the centre too.", "In reality the 5f states of U are much changed by spin–orbit coupling and by correlation, which are left out, so their figures are only a rough guide.", "Densities of states are of both spins, and are converged to about 5%, except beside narrow peaks and in dips. Those at the Fermi level are averaged over about 0.1 eV, so beside a steep edge they take in its tail.", "The rest of the states lies in shells that aren't named, such as most elements' outer s, or in no orbital, as between the atoms. Most metals' empty p shells aren't projected on, so their neighbours' counts and shares take in part of that weight.", "The d shell of U is wide enough to take in part of the neighbours' states, so its weight in the filled states and at the Fermi level can be too high.", "The remaining notes are on the crystal's structure and ground state.", "A partly filled 5f shell has several states in r²SCAN, and a calculation can end in one that is up to 0.1 eV per atom above the lowest, with another gap and another ranking of the magnetic orders. In our tests, r²SCAN's volumes for metals with moments on uranium ran from 4% too small to 7% too large.", "DFT can miss strong correlation in the 5f bands of uranium, so the real states at the Fermi level may be quite different.", "r²SCAN can give a metal moments that are too large, or that the real one lacks, and can choose the wrong order."], "caution": "The crystal's structure or ground state is in some doubt; see the notes after the results.", "structure": {"cell": {"a": 6.931, "b": 4.469, "c": 7.373}, "sites": [["U", "4c", 0.0136, 0.25, 0.2085], ["Rh", "4c", 0.2857, 0.25, 0.9229], ["Ge", "4c", 0.1905, 0.25, 0.5879]], "relaxed_in": "r²SCAN", "starting_structure": "a calculated one from the Materials Project"}, "values": {"filled_shells": {"U 6d": {"electrons_per_atom": 2.7, "centre_eV": -3.03, "lower_mark_eV": -7.7, "upper_mark_eV": -0.6}, "U 5f": {"electrons_per_atom": 2.9, "centre_eV": -0.78, "lower_mark_eV": -2.6, "upper_mark_eV": -0.2}, "Rh 4d": {"electrons_per_atom": 8.2, "centre_eV": -2.92, "lower_mark_eV": -4.4, "upper_mark_eV": -1.4}, "Ge 4s": {"electrons_per_atom": 1.2, "centre_eV": -9.0, "lower_mark_eV": -9.7, "upper_mark_eV": -4.9}, "Ge 4p": {"electrons_per_atom": 2.6, "centre_eV": -3.04, "lower_mark_eV": -4.9, "upper_mark_eV": -0.6}}, "states_at_the_fermi_level_per_eV_per_atom": 0.73, "mean_states_per_eV_per_atom_in_ranges_from_the_fermi_level": {"−1.5 to 0 eV": 1.1, "−0.3 to 0 eV": 1.08, "0 to 0.3 eV": 0.73, "0 to 1.5 eV": 1.32}, "shares_at_the_fermi_level_percent": {"U 5f": 56, "Rh 4d": 15, "Ge 4p": 13, "U 6d": 12, "Ge 4s": 1, "the rest": 3}, "states_at_the_fermi_level_per_eV_per_atom_of_its_element": {"U 6d": 0.26, "U 5f": 1.22, "Rh 4d": 0.33, "Ge 4s": 0.015, "Ge 4p": 0.29}}, "ground_state": {"method": "r²SCAN", "program": "our DFT code", "energy_above_hull_meV_per_atom": 0, "magnetic_order": "antiferromagnetic"}, "notes_on_the_results": {"notes": ["Within 1.5 eV of the Fermi level the density of states, per eV and atom and averaged over about 0.1 eV, is highest (2.13) at +1.35 eV. Within 1.5 eV of the Fermi level it is lowest (0.63) at −1.45 eV.", "The remaining notes are on the crystal's structure and ground state.", "The ground state's moments on uranium are the spins alone, without the orbital moments that spin–orbit coupling brings. The real moments on uranium, and their order, may be quite different, and in many such metals they vanish.", "In its magnetic order, a distortion strains the crystal by up to 0.4% and shifts atoms by up to 0.02 Å, which is averaged out in the structure that is given."]}, "run_times": {"this_property": ["Our DFT code, r²SCAN single point with density of states (24 atoms, 120 k-points, 675-point k-mesh for the density of states, spin-polarised): 3.6 min on 16 vCPUs (AMD EPYC)."]}}